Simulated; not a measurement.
{"formula": "LaSc3(BO3)4", "space_group": "R32", "property": "effective masses", "method": {"name": "r²SCAN without spin–orbit coupling or phonons, as the bare bands' conductivity masses, averaged over each edge's carriers at 300 K", "program": "The DFT code and BoltzTraP2 26.3.1"}, "notes": ["A carrier's mass is the harmonic mean over directions.", "The distance to the next band is the least at one k-point, among the states within 0.1 eV of the edge.", "The calculated cell is nearly 4 copies of a smaller one. That folds the bands, so the next band can be the same one, brought from another wavevector.", "The remaining notes are on the crystal's structure and ground state.", "A crystal with this formula and space group has been made, but this one began from another, predicted structure, and needn't have the same arrangement of atoms.", "The gap in r²SCAN is typically 20 to 30% too narrow, by our tests."], "caution": "Some of these results are doubtful; see the notes after them.", "values": {"electron_mass_mₑ": 5.9, "electron_masses_by_direction_mₑ": {"in the ab plane": 5.0, "along c": 8.7}, "electron_density_of_states_mass_mₑ": 11, "effective_density_of_conduction_states_at_300_K_per_cm3": 9.7e+20, "distance_to_the_next_conduction_band_eV": 0.01, "hole_mass_mₑ": 4.2, "hole_masses_by_direction_mₑ": {"in the ab plane": 6.9, "along c": 2.4}, "hole_density_of_states_mass_mₑ": 6.4, "effective_density_of_valence_states_at_300_K_per_cm3": 4.1e+20, "distance_to_the_next_valence_band_eV": 0.1}, "structure": {"cell": {"a": 9.53, "c": 8.478}, "sites": [["La", "3a", 0, 0, 0], ["Sc", "9d", 0.5052, 0, 0], ["B", "3b", 0, 0, 0.5], ["B", "9e", 0.4908, 0, 0.5], ["O", "9e", 0.1452, 0, 0.5], ["O", "9e", 0.6355, 0, 0.5], ["O", "18f", 0.0135, 0.1925, 0.814]], "relaxed_in": "r²SCAN", "starting_structure": "a calculated one from the Materials Project"}, "ground_state": {"method": "r²SCAN", "program": "dft", "energy_above_hull_meV_per_atom": 110, "magnetic_order": "none"}, "notes_on_the_results": {"notes": ["The remaining notes are on the crystal's structure and ground state.", "The crystal lies 110 meV per atom above another structure of this formula, one from the Materials Project in space group C2/c."], "on_the_method": {"known_error": "We have no test on bands as narrow as its electrons' and holes', whose masses depend strongly on the functional, and whose real carriers often hop as small polarons."}}, "run_times": {"this_property": ["r²SCAN single point with band energies, 3 runs (20 atoms, 54 k-points): from 10 s (bands at 1 k-point) to 41 s (bands at 42 k-points) on 4 vCPUs (Intel Xeon), summing to 90 s.", "r²SCAN single point with band energies, 3 runs (20 atoms, 54 k-points): from 30 s (bands at 215 k-points) to 54 s (bands at 320 k-points) on 16 vCPUs (Intel Xeon), summing to 2.1 min.", "BoltzTraP2, band interpolation and Boltzmann transport (20 atoms, 8 bands, 269 irreducible k-points): 6 s on 4 vCPUs (AMD EPYC).", "Together these used 40 vCPU-minutes."]}}